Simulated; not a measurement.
{"material": "amorphous SiO₂/largely crystalline HfO₂ with an oxide layer of 50% Be and 50% Ge", "family": "dipole layers between amorphous silica and largely crystalline hafnia", "design": {"dopant": "Be", "codopant": "Ge", "share": 50}, "added_cations_1e14_per_cm2": {"Be": 3.63, "Ge": 3.63}, "method": "Learned potentials made this structure. NEP89 quenched the two films, and PET-MAD relaxed them, and then, with every mass set to 25 u, melted the middle of the stack at 5000 K, held it at 3200 K for 4.5 ps, cooled it to 1400 K in 9 ps and then to 100 K, and relaxed it. r²SCAN at 500 eV (PAW, Γ point, dipole correction) then relaxed it for up to 12 steps, towards 0.12 eV/Å. Atoms tagged 0 stayed where the potentials put them, and those tagged 2 moved as one body. The undoped stacks' and crystalline oxides' values were calculated beforehand in the DFT code, with the same PAW files. A threshold shift is the vacuum step of a blank, which is the same stack with a layer of HfO₂, less this stack's.", "check_against_measurements": "This method missed its check: for six elements, differences between mean shifts were 0.32 V off, where 0.25 was allowed and predicting no change gives 0.44. That supports a large change's direction, and not its size. The other quantities are unchecked. No measured shift was compared for Be. No measured shift was compared for Ge.", "limits": "There is no silicon channel, gate metal or fixed charge, and the layer was put at the interface by hand. The potentials have no explicit long-range electrostatics. PET-MAD's energies favour large dipoles more than r²SCAN's do, so it probably exaggerates differences between layers. The slab's free faces can set its gap. The melt's height is fixed by an assumed volume for each oxide, which the added thickness mostly repeats.", "note": "This is one small glass. Its step scatters from glass to glass by 0.6 to 1.2 V, depending on the layer, so only the mean of many is a prediction. A state's shares are as the DFT code divides it among the atoms, and another division would give other shares.", "zero_of_the_shifts": "The blank only adds HfO₂ to HfO₂, which should shift nothing, yet its vacuum step lies 0.26 ± 0.05 V from that of the stack with no layer, for an unknown cause. So the zero of these shifts is unsure by about that much, and those from the blank were mostly more negative than the measured ones.", "threshold_shift_of_all_cells_V": {"mean": 0.158, "standard_error": 0.072, "cells": 126, "mean_from_the_stack_with_no_layer": 0.423}, "r2SCAN": {"vacuum_step_hafnia_less_silica_eV": -1.361, "slab_gap_eV": 4.02, "highest_filled_state_shares": {"Si": 0.03, "O": 0.94, "Hf": 0.01, "Ge": 0.0, "Be": 0.02}, "lowest_empty_state_shares": {"Si": 0.03, "O": 0.57, "Hf": 0.15, "Ge": 0.25, "Be": 0.01}, "threshold_shift_V": -0.571, "largest_force_left_eV_per_angstrom": 0.801, "dopants": {"Be": {"effective_coordination_number": 3.36, "oxygen_bond_angstrom": 1.615, "share_of_its_oxygens_on_Si": 0.14, "share_of_its_oxygens_on_Hf": 0.86}, "Ge": {"effective_coordination_number": 4.09, "oxygen_bond_angstrom": 1.78, "share_of_its_oxygens_on_Si": 0.33, "share_of_its_oxygens_on_Hf": 0.8}}, "Si_O_Si_bridges": 44, "oxygens_on_one_Si": 8, "O_O_bonds": 0}, "structure_from_the_learned_potentials": {"cell_angstrom": [10.5, 10.5, 28.0], "elements": "Si O O O O Si Si O O O Si O Si O O Si Si O Si Si O O O O O O O Si O O Si O O O O O O O Si O Si Si O O Si O Si O O O O Si O O O O Si O O O Si O O Si O O Si O O Si Si Si O Hf Hf O O O O O O O O Hf O Hf O O O O O Hf O Hf O Hf O O O O O Hf Hf O O Hf Hf O O O O O Hf Hf O O O O Hf Hf O O O O Hf Hf O O O O Hf Hf O O Hf Hf O Hf Hf O O O Hf O O Ge O Ge O Be Be O O Be Be Ge O O Ge O O O O O", "tags": "00000101101101110010101010110010110000110110010101101101111000011010010022122212111111222121212112212111221211122211112212211211122222211221221111111111111111111111", "positions_angstrom": [[2.89, 8.423, 5.627], [7.888, 6.806, 5.975], [8.286, 2.009, 6.953], [9.665, 8.575, 5.479], [4.387, 8.602, 5.051], [8.577, 0.819, 13.61], [6.776, 9.222, 8.508], [4.052, 3.128, 9.795], [0.467, 4.997, 12.906], [8.072, 8.752, 7.644], [8.78, 8.508, 12.861], [10.39, 5.916, 10.44], [1.938, 3.24, 6.694], [7.119, 10.369, 9.625], [3.74, 4.079, 16.716], [9.129, 5.219, 9.703], [1.843, 8.073, 8.168], [3.144, 2.26, 6.214], [7.169, 7.313, 10.719], [1.388, 6.0, 6.168], [6.404, 2.145, 10.345], [4.971, 0.527, 5.462], [7.716, 0.578, 14.981], [1.742, 9.541, 5.269], [7.802, 5.824, 10.481], [8.966, 5.626, 8.163], [6.0, 7.396, 11.846], [9.976, 5.792, 13.919], [0.643, 9.047, 7.627], [0.4, 2.81, 6.39], [10.222, 2.164, 9.827], [2.182, 4.626, 5.931], [5.508, 10.104, 12.654], [8.77, 4.934, 14.441], [7.006, 9.18, 5.216], [5.868, 2.868, 5.906], [1.496, 6.551, 7.7], [10.315, 5.756, 5.871], [2.14, 8.399, 11.33], [6.458, 7.894, 9.393], [8.16, 8.385, 6.05], [7.534, 1.033, 10.736], [9.837, 1.809, 16.475], [10.125, 0.452, 5.999], [8.85, 5.644, 6.54], [1.26, 2.304, 10.388], [0.329, 9.528, 6.089], [3.693, 8.574, 11.7], [4.987, 1.571, 7.965], [9.481, 3.628, 9.713], [1.751, 6.964, 11.932], [9.874, 1.693, 6.971], [9.13, 1.303, 10.62], [7.502, 0.984, 12.367], [2.157, 7.042, 5.191], [1.457, 1.036, 14.81], [5.061, 8.538, 12.511], [2.186, 4.65, 10.782], [8.326, 8.32, 11.314], [5.635, 9.435, 7.381], [4.702, 1.822, 6.373], [6.578, 3.609, 8.267], [3.113, 8.473, 7.244], [1.074, 5.587, 11.495], [5.489, 8.415, 19.352], [1.97, 3.516, 8.279], [2.419, 3.357, 9.828], [10.328, 1.296, 8.456], [8.047, 4.34, 6.076], [5.482, 2.646, 9.111], [7.188, 3.207, 6.798], [5.518, 9.542, 5.768], [3.449, 1.971, 21.121], [10.448, 0.501, 22.514], [3.163, 2.087, 15.729], [6.944, 1.971, 21.126], [5.193, 4.458, 22.891], [5.199, 6.899, 22.942], [5.255, 3.222, 19.266], [5.2, 9.708, 22.887], [3.321, 9.24, 17.364], [6.869, 4.362, 16.515], [0.144, 7.023, 17.84], [3.131, 10.344, 18.892], [3.063, 0.752, 12.699], [10.453, 2.188, 18.317], [10.445, 4.499, 20.934], [10.443, 7.222, 21.129], [10.454, 9.75, 20.93], [9.936, 9.284, 16.682], [1.701, 9.705, 22.885], [6.987, 7.595, 18.337], [3.446, 4.499, 20.935], [3.338, 3.849, 18.802], [10.446, 1.973, 21.128], [7.038, 4.057, 18.516], [2.048, 8.905, 14.43], [3.446, 7.22, 21.131], [8.694, 4.458, 22.889], [9.66, 7.229, 13.252], [6.951, 7.218, 21.122], [3.572, 8.547, 15.608], [10.107, 5.407, 19.01], [5.66, 5.751, 18.292], [1.7, 1.647, 22.937], [3.449, 0.501, 22.512], [1.702, 5.184, 16.469], [8.692, 6.903, 22.949], [7.492, 8.5, 13.854], [6.774, 2.021, 17.709], [8.891, 3.371, 19.253], [3.452, 9.745, 20.93], [6.947, 5.752, 22.518], [8.695, 3.088, 21.416], [5.099, 0.48, 19.205], [4.954, 8.053, 14.08], [4.119, 0.088, 15.209], [3.229, 6.491, 15.864], [6.945, 0.503, 22.516], [8.696, 8.338, 21.414], [1.259, 0.596, 18.449], [1.694, 4.455, 22.89], [8.7, 9.711, 22.882], [8.211, 5.815, 18.695], [10.431, 9.431, 18.759], [1.696, 8.336, 21.413], [1.638, 3.026, 19.333], [9.685, 1.94, 13.817], [4.587, 2.39, 14.316], [5.194, 1.651, 22.944], [5.196, 3.09, 21.416], [5.199, 8.336, 21.415], [1.69, 6.897, 22.943], [6.947, 9.748, 20.933], [10.442, 5.751, 22.519], [8.028, 0.662, 16.947], [9.213, 0.636, 18.698], [1.697, 3.089, 21.414], [3.444, 5.75, 22.521], [1.713, 8.75, 19.386], [8.694, 1.651, 22.943], [6.948, 4.496, 20.934], [5.081, 5.567, 16.408], [0.257, 6.38, 15.326], [1.212, 9.583, 11.947], [9.808, 7.575, 16.398], [7.053, 9.648, 17.843], [4.569, 0.758, 13.609], [8.733, 8.32, 19.309], [5.318, 1.749, 18.38], [0.11, 1.967, 15.052], [5.628, 7.687, 16.46], [2.239, 5.428, 18.378], [6.195, 9.899, 19.264], [7.481, 4.879, 15.187], [1.748, 10.353, 13.481], [2.037, 8.313, 9.722], [9.439, 9.929, 13.227], [6.609, 7.552, 14.956], [0.047, 4.286, 17.501], [3.649, 1.811, 17.72], [8.069, 7.265, 16.274], [6.283, 5.832, 14.688], [1.601, 3.393, 15.57]]}, "structure_after_r2SCAN": {"cell_angstrom": [10.5, 10.5, 28.0], "elements": "Si O O O O Si Si O O O Si O Si O O Si Si O Si Si O O O O O O O Si O O Si O O O O O O O Si O Si Si O O Si O Si O O O O Si O O O O Si O O O Si O O Si O O Si O O Si Si Si O Hf Hf O O O O O O O O Hf O Hf O O O O O Hf O Hf O Hf O O O O O Hf Hf O O Hf Hf O O O O O Hf Hf O O O O Hf Hf O O O O Hf Hf O O O O Hf Hf O O Hf Hf O Hf Hf O O O Hf O O Ge O Ge O Be Be O O Be Be Ge O O Ge O O O O O", "tags": "00000101101101110010101010110010110000110110010101101101111000011010010022122212111111222121212112212111221211122211112212211211122222211221221111111111111111111111", "positions_angstrom": [[2.89, 8.423, 5.627], [7.888, 6.806, 5.975], [8.286, 2.009, 6.953], [9.665, 8.575, 5.479], [4.387, 8.602, 5.051], [8.364, 0.298, 13.633], [6.776, 9.222, 8.508], [4.068, 3.086, 9.801], [0.355, 4.572, 12.721], [8.072, 8.752, 7.644], [8.538, 7.953, 12.943], [10.294, 5.814, 10.424], [1.938, 3.24, 6.694], [7.151, 10.326, 9.614], [3.34, 3.141, 16.585], [9.068, 5.104, 9.661], [1.843, 8.073, 8.168], [3.144, 2.26, 6.214], [7.021, 7.069, 10.615], [1.388, 6.0, 6.168], [6.438, 2.089, 10.34], [4.971, 0.527, 5.462], [7.319, -0.01, 14.871], [1.742, 9.541, 5.269], [7.673, 5.596, 10.362], [8.966, 5.626, 8.163], [5.796, 6.952, 11.664], [9.746, 5.159, 13.753], [0.643, 9.047, 7.627], [0.4, 2.81, 6.39], [10.224, 2.102, 9.85], [2.182, 4.626, 5.931], [5.502, 9.506, 12.827], [8.531, 4.247, 14.162], [7.006, 9.18, 5.216], [5.868, 2.868, 5.906], [1.496, 6.551, 7.7], [10.315, 5.756, 5.871], [2.038, 8.204, 11.346], [6.425, 7.855, 9.34], [8.16, 8.385, 6.05], [7.542, 0.948, 10.746], [9.437, 0.922, 16.483], [10.125, 0.452, 5.999], [8.85, 5.644, 6.54], [1.278, 2.246, 10.379], [0.329, 9.528, 6.089], [3.587, 8.331, 11.726], [4.987, 1.571, 7.965], [9.461, 3.536, 9.653], [1.576, 6.793, 11.949], [9.874, 1.693, 6.971], [9.136, 1.271, 10.689], [7.405, 0.627, 12.324], [2.157, 7.042, 5.191], [1.065, 0.112, 15.121], [4.926, 8.008, 12.516], [2.175, 4.606, 10.726], [8.126, 7.988, 11.381], [5.635, 9.435, 7.381], [4.702, 1.822, 6.373], [6.578, 3.609, 8.267], [3.113, 8.473, 7.244], [0.973, 5.406, 11.447], [5.138, 7.365, 19.221], [1.97, 3.516, 8.279], [2.433, 3.303, 9.809], [10.328, 1.296, 8.456], [8.047, 4.34, 6.076], [5.509, 2.622, 9.121], [7.188, 3.207, 6.798], [5.518, 9.542, 5.768], [3.07, 0.915, 21.007], [10.07, -0.556, 22.4], [2.854, 1.253, 15.629], [6.566, 0.914, 21.011], [4.815, 3.402, 22.776], [4.821, 5.843, 22.827], [4.886, 2.187, 19.153], [4.822, 8.651, 22.773], [2.898, 8.166, 17.328], [6.67, 3.444, 16.324], [-0.214, 6.029, 17.722], [2.735, 9.339, 18.802], [3.039, 0.357, 13.623], [10.082, 1.218, 18.304], [10.067, 3.442, 20.819], [10.064, 6.166, 21.014], [10.075, 8.693, 20.815], [9.547, 8.352, 16.587], [1.322, 8.648, 22.77], [6.628, 6.568, 18.202], [3.067, 3.443, 20.821], [2.991, 2.891, 18.69], [10.068, 0.917, 21.013], [6.666, 3.031, 18.343], [1.951, 8.131, 14.374], [3.068, 6.163, 21.017], [8.316, 3.402, 22.775], [9.452, 6.661, 13.212], [6.572, 6.162, 21.008], [3.397, 7.605, 15.591], [9.705, 4.457, 18.937], [5.244, 4.654, 18.092], [1.322, 0.59, 22.823], [3.071, -0.556, 22.398], [1.365, 4.323, 16.411], [8.314, 5.846, 22.834], [7.279, 7.75, 13.956], [6.382, 1.031, 17.592], [8.489, 2.359, 19.153], [3.074, 8.688, 20.816], [6.568, 4.696, 22.404], [8.316, 2.032, 21.302], [4.717, -0.559, 19.051], [4.756, 7.232, 13.951], [4.242, -0.933, 15.486], [2.958, 5.536, 15.717], [6.567, -0.554, 22.402], [8.318, 7.282, 21.299], [0.867, -0.403, 18.424], [1.316, 3.398, 22.775], [8.322, 8.655, 22.767], [7.809, 4.801, 18.586], [10.053, 8.452, 18.673], [1.317, 7.279, 21.299], [1.296, 2.051, 19.232], [9.499, 1.364, 13.926], [4.744, 1.62, 14.809], [4.816, 0.595, 22.829], [4.817, 2.034, 21.302], [4.821, 7.28, 21.3], [1.312, 5.84, 22.829], [6.568, 8.692, 20.818], [10.063, 4.694, 22.405], [7.671, -0.294, 16.864], [8.818, -0.355, 18.619], [1.319, 2.032, 21.299], [3.065, 4.694, 22.406], [1.315, 7.718, 19.287], [8.316, 0.595, 22.829], [6.569, 3.44, 20.82], [4.786, 4.517, 16.177], [-0.012, 5.576, 15.22], [1.198, 9.422, 12.03], [9.46, 6.645, 16.303], [6.699, 8.632, 17.702], [4.814, 0.007, 14.108], [8.374, 7.274, 19.19], [4.911, 0.743, 18.261], [-0.113, 1.313, 15.187], [5.33, 6.644, 16.331], [1.915, 4.492, 18.296], [5.803, 8.855, 19.096], [7.268, 4.017, 14.982], [1.628, 9.706, 13.726], [1.965, 8.241, 9.74], [9.176, 9.365, 13.337], [6.342, 6.608, 14.827], [-0.288, 3.347, 17.468], [3.24, 0.855, 17.625], [7.75, 6.257, 16.167], [6.022, 4.912, 14.464], [1.186, 2.51, 15.504]]}, "run_times": ["melt and quench of 2 cells with the learned potential PET-MAD, 64 runs (164 atoms): 3,076 to 6,267 s each on 4 vCPUs (AMD EPYC).", "r²SCAN relaxation, 128 runs (164 atoms): 103 to 547 s each on 16 vCPUs (AMD EPYC, Intel Xeon).", "HSE06 single point, 4 runs (164 atoms): 415 to 1,285 s each on 16 vCPUs (AMD EPYC, Intel Xeon)."]}